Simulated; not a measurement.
{"reaction": "Rh(allyl)(chd) → Rh(allyl) + chd", "what": "Loss of chd from (allyl)(1,3-cyclohexadiene)rhodium as a neutral molecule, in the gas", "ligands": {"allyl": "allyl", "chd": "1,3-cyclohexadiene"}, "about": "Each species is calculated as one uncharged molecule in vacuum, in its lowest form found, whatever its form in a real solid, liquid or vapour. Molecules are chosen to fill series, and some have never been made.", "series": ["Loss of chd from Rh(chd)Z as a neutral molecule, in the gas"], "method": {"program": "Our DFT code, in Gaussian basis sets, with all electrons and scalar relativity (X2C).", "structures": "Shapes, conformers and spins were searched with the learned potential OrbMol-v2. The lowest few of each spin were then relaxed in PBE0-D3(BJ), which also gave the harmonic vibrations. That used x2c-TZVPPall on C and H, and the energies' basis on other atoms.", "energies": "Single points on those structures, each with a search for lower electronic states, in x2c-TZVPPall (quadruple zeta from K on) with added diffuse functions, and with no counterpoise correction. Open shells are unrestricted, and so is a singlet where that lowers it. Each species has the spin that is lowest in ωB97M-V, which is the main method. ωB97M(2) is a double hybrid. Its second-order term can fail badly for a partly filled d shell, above all in the first row.", "CCSD(T)": "On restricted Hartree–Fock orbitals, in x2c-TZVPPall, plus MP2's change on going to x2c-QZVPPall with added diffuse functions. Hf to Hg instead have cc-pwCVTZ-PP and cc-pwCVQZ-PP, with core potentials. The valence is correlated, with any shells just under it, and the rest is frozen. It isn't extrapolated to a complete basis.", "ωB97M-V in PySCF": "A repeat in a second code, PySCF, on the same structures, in def2-TZVPPD, which has core potentials beyond Kr and otherwise no relativity.", "thermal_terms": "An ideal gas at 1 bar, of rigid rotors with PBE0-D3(BJ)'s unscaled harmonic vibrations. The entropy of modes under about 100 cm⁻¹ is damped by Grimme's formula. Only one conformer counts, so entropies and free energies of floppy molecules are rough. All the methods share these terms, and the spin–orbit shift.", "charges_and_bond_orders": "Intrinsic charges and spin populations come from our DFT code's own form of intrinsic atomic orbitals, and bond orders are Wiberg–Mayer indices in similar orbitals.", "spin_orbit_coupling": "Its shift is that of self-consistent two-component PBE0, in a triple-zeta basis with spin–orbit core potentials on heavy atoms. A light degenerate radical has its first-order lowering instead, and a free F, Cl or Br atom has its hydride's shift plus that lowering (an atom's from our DFT code's built-in PBE atom)."}, "check_against_measurements": "This reaction counts as unchecked, as the check had too few cases like it. On 25 measured binding enthalpies of neutral ligands (mostly CO on transition metals, and amines and ethers on group 13), ωB97M-V is off by a mean of 13 kJ/mol (12%), and misses the marks that were set beforehand.", "check_of_the_search": "Of 139 random reactions that were searched again, with 2.5 times the effort and other random starts, 0 of 263 species and 2 of 32 saddles came out over 4 kJ/mol lower. The largest fall in a barrier was 41 kJ/mol (13%). The reaction enthalpies moved by a mean of 0.1 kJ/mol (0.04%). That leaves out 1 whose repeat hadn't ended.", "products_less_reactants": {"enthalpy_at_298_K_kJ_per_mol": {"ωB97M-V": 229.2, "PBE0-D3(BJ)": 242.8, "r²SCAN-D4": 259.7, "ωB97M(2)": 265.8, "CCSD(T)": 249.3, "ωB97M-V in PySCF": 229.5}, "agreement": "The 6 values agree on its sign. They span 37 kJ/mol, or 16% of ωB97M-V's.", "its_parts_kJ_per_mol": {"ωB97M-V electronic energy": 235.2, "spin–orbit shift": -0.1, "PBE0-D3(BJ) zero-point energy": -6.4, "heating to 298 K": 0.6}, "PBE0-D3(BJ)_entropy_at_298_K_J_per_mol_K": 187, "ωB97M-V_Gibbs_energy_at_1_bar_kJ_per_mol": {"298 K": 173, "500 K": 134, "700 K": 95}, "D3(BJ)_dispersion's_part_of_PBE0's_value_kJ_per_mol": 18.6}, "the_broken_bond_in_PBE0-D3(BJ)": {"ligand": "chd", "binds": "by 4 of its 4 possible donor atoms", "distances_Å": {"Rh–C": [2.102, 2.102, 2.17, 2.172]}, "sum_of_those_bonds'_orders": 1.63, "ligand's_intrinsic_charge_e": -0.18, "ligand's_Bader_charge_e": -0.12, "electronic_energy_to_part_the_unrelaxed_fragments_kJ_per_mol": 383, "their_relaxation_afterwards_kJ_per_mol": {"the rest": -28, "the ligand": -105}}, "ceilings_on_the_rate": {"method": "A rough ceiling, as no path was searched: the equilibrium constant, times the rate at which the two products would rejoin if every collision of hard spheres 5 Å across did so, and at most kT/h. A barrier to rejoining, a change of spin or the need to line up makes the real rate lower, perhaps by powers of ten. It's the forward rate alone, in the high-pressure limit, so a small molecule at a reactor's pressure can be far slower, and a surface far faster. The rates aren't checked against measurements, and an error of 10 kJ/mol changes one 8-fold at 300 °C. The methods share their entropies, whose error can be tenfold too, and isn't in the spread.", "200 °C": {"log10_of_the_rate_per_s": {"ωB97M-V": -5.6, "PBE0-D3(BJ)": -7.1, "r²SCAN-D4": -9.0, "ωB97M(2)": -9.7, "CCSD(T)": -7.9}, "spread_across_methods_in_powers_of_ten": 4.0, "in_ωB97M-V": {"set_by": "the products' parting", "ΔH_kJ_per_mol": 227, "log10_of_the_prefactor_of_exp(−ΔH/RT)_per_s": 19.4}}, "300 °C": {"log10_of_the_rate_per_s": {"ωB97M-V": -1.2, "PBE0-D3(BJ)": -2.5, "r²SCAN-D4": -4.0, "ωB97M(2)": -4.6, "CCSD(T)": -3.1}, "spread_across_methods_in_powers_of_ten": 3.3, "in_ωB97M-V": {"set_by": "the products' parting", "ΔH_kJ_per_mol": 225, "log10_of_the_prefactor_of_exp(−ΔH/RT)_per_s": 19.3}}, "400 °C": {"log10_of_the_rate_per_s": {"ωB97M-V": 1.8, "PBE0-D3(BJ)": 0.8, "r²SCAN-D4": -0.5, "ωB97M(2)": -1.0, "CCSD(T)": 0.3}, "spread_across_methods_in_powers_of_ten": 2.8, "in_ωB97M-V": {"set_by": "the products' parting", "ΔH_kJ_per_mol": 224, "log10_of_the_prefactor_of_exp(−ΔH/RT)_per_s": 19.2}}}, "species": [{"species": "Rh(allyl)(chd)", "name": "(allyl)(1,3-cyclohexadiene)rhodium", "formula": "C9H13Rh", "spin": "singlet", "spins_tried": ["singlet", "triplet"], "starts_relaxed": {"by the learned potential": 54, "by DFT, until clearly higher": 3}, "in_PBE0-D3(BJ)": {"bonds_to_the_centre": [{"ligand": "allyl", "count": 1, "binds": "by 3 of its 3 possible donor atoms", "distances_Å": {"Rh–C": [2.144, 2.144, 2.166]}, "sum_of_those_bonds'_orders": 1.14, "ligand's_intrinsic_charge_e": -0.3}, {"ligand": "chd", "count": 1, "binds": "by 4 of its 4 possible donor atoms", "distances_Å": {"Rh–C": [2.102, 2.102, 2.17, 2.172]}, "sum_of_those_bonds'_orders": 1.63, "ligand's_intrinsic_charge_e": -0.18}], "angles_degrees": {"allyl–Rh–chd": [165]}, "centre's_charge_e": {"intrinsic": 0.49, "Bader": 0.37}, "dipole_moment_D": 0.71, "highest_filled_level_eV": -5.72, "orbital_gap_eV": 4.62, "zero_point_energy_kJ_per_mol": 512.0, "entropy_at_298_K_J_per_mol_K": 409, "strongest_harmonic_infrared_bands_[cm⁻¹,km/mol]": [[499, 24], [3026, 88], [3092, 24], [3171, 23], [3222, 24]], "atoms_Å": "Rh 0.000 0.000 0.000; C 1.197 -1.738 -0.383; C -0.099 -1.981 -0.869; C -1.196 -1.779 -0.015; H 1.430 -1.983 0.652; H 2.038 -1.739 -1.064; H -0.263 -2.049 -1.940; H -2.203 -1.811 -0.412; H -1.100 -2.027 1.041; C -1.092 1.980 -1.851; C 0.428 2.011 -2.079; C 1.199 1.599 -0.852; C 0.758 1.911 0.439; C -0.666 1.884 0.652; C -1.453 1.547 -0.455; H -1.526 2.970 -2.037; H -1.569 1.305 -2.564; H 0.703 1.353 -2.906; H 0.750 3.017 -2.375; H 2.263 1.440 -0.991; H 1.442 2.012 1.273; H -1.078 1.966 1.650; H -2.504 1.349 -0.277"}}, {"species": "Rh(allyl)", "name": "(allyl)rhodium", "formula": "C3H5Rh", "spin": "singlet", "spins_tried": ["singlet", "triplet", "quintet"], "starts_relaxed": {"by the learned potential": 38, "by DFT, until clearly higher": 3}, "in_PBE0-D3(BJ)": {"bonds_to_the_centre": [{"ligand": "allyl", "count": 1, "binds": "by 3 of its 3 possible donor atoms", "distances_Å": {"Rh–C": [2.014, 2.034, 2.035]}, "sum_of_those_bonds'_orders": 2.04, "ligand's_intrinsic_charge_e": -0.17}], "centre's_charge_e": {"intrinsic": 0.17, "Bader": 0.14}, "dipole_moment_D": 1.38, "highest_filled_level_eV": -5.14, "orbital_gap_eV": 3.77, "zero_point_energy_kJ_per_mol": 183.5, "entropy_at_298_K_J_per_mol_K": 294, "strongest_harmonic_infrared_bands_[cm⁻¹,km/mol]": [[473, 12], [952, 49], [988, 12], [3092, 32], [3181, 14]], "atoms_Å": "Rh 0.000 0.000 0.000; C 0.221 1.991 -0.361; C -0.576 1.757 0.799; C -1.718 0.938 0.556; H -0.254 2.249 -1.306; H 1.211 2.419 -0.227; H -0.244 2.018 1.799; H -2.342 1.116 -0.318; H -2.254 0.536 1.413"}}, {"species": "chd", "name": "1,3-cyclohexadiene", "formula": "C6H8", "smiles": "C1=CCCC=C1", "spin": "singlet"}], "run_times": ["search over shapes, conformers and spins, with the learned potential OrbMol-v2, 3 runs (9 to 23 atoms): 26 to 290 s each on 4 vCPUs (AMD EPYC).", "PBE0-D3(BJ) relaxations and vibrations, in our DFT code (23 atoms): 526 s on 8 vCPUs (AMD EPYC).", "single points in four functionals, with PBE0's charges and bond orders, in our DFT code (23 atoms): 216 s on 8 vCPUs (AMD EPYC).", "PBE0-D3(BJ) relaxations and vibrations, in our DFT code, 2 runs (9 to 14 atoms): 26 to 182 s each on 4 vCPUs (AMD EPYC).", "single points in four functionals, with PBE0's charges and bond orders, in our DFT code, 2 runs (9 to 14 atoms): 58 to 252 s each on 4 vCPUs (AMD EPYC).", "PBE0 single points without and with spin–orbit coupling, in our DFT code (23 atoms): 18 s on 8 vCPUs (AMD EPYC).", "CCSD(T) in a triple-zeta basis, and MP2 in a quadruple-zeta one, in our DFT code (23 atoms): 30 s on one H200.", "PBE0 single points without and with spin–orbit coupling, in our DFT code, 2 runs (9 to 14 atoms): 6 to 16 s each on 4 vCPUs (AMD EPYC).", "CCSD(T) in a triple-zeta basis, and MP2 in a quadruple-zeta one, in our DFT code (9 atoms): 49 s on 8 vCPUs (AMD EPYC).", "CCSD(T) in a triple-zeta basis, and MP2 in a quadruple-zeta one, in our DFT code (14 atoms): 39 s on 16 vCPUs (AMD EPYC).", "PBE0-D3(BJ) single points of the two unrelaxed fragments, in our DFT code (9 atoms): 20 s on 8 vCPUs (AMD EPYC)."]}